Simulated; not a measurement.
{"formula": "Sb2O3", "space_group": "Pccn", "property": "lattice thermal conductivity", "of": {"temperature_K": 600}, "method": {"name": "the phonons' Boltzmann equation by relaxation times, with three-phonon and isotope scattering, and wave-like tunnelling between branches, on forces from r²SCAN", "program": "The DFT code and phono3py 4.13, with our own scripts for the force constants", "known_error": "In our tests near 300 K, some in PBEsol, crystals that were too anharmonic for this method or had imaginary modes came out at 0.3 to 4 times the measured value."}, "notes": ["An element's sites are numbered in the order in which the structure lists them.", "The values leave out spin–orbit coupling.", "The remaining notes are on the crystal's structure and ground state.", "The gap in r²SCAN is typically 20 to 30% too narrow, by our tests."], "caution": "Some of these results are doubtful; see the notes after them.", "values": {"conductivity_W_per_m_K": null}, "structure": {"cell": {"a": 5.029, "b": 12.519, "c": 5.438}, "sites": [["Sb", "8e", 0.0465, 0.1274, 0.1786], ["O", "4c", 0.25, 0.25, 0.0247], ["O", "8e", 0.152, 0.0592, 0.8567]], "relaxed_in": "r²SCAN", "starting_structure": "a measured one from the Crystallography Open Database"}, "ground_state": {"method": "r²SCAN", "program": "dft", "energy_above_hull_meV_per_atom": 0, "magnetic_order": "none"}, "notes_on_the_results": {"notes": ["The conductivity isn't settled, since the fitted force constants give imaginary phonons, among them one of 3i cm⁻¹ at Γ, with 77% of its kinetic energy on Sb and 23% on O (13% on O2), which may be the fit's error or a real instability.", "With the imaginary modes simply left out, phono3py gives 0.97 W/(m K) at 600 K, as a mean over directions, with principal values from 0.55 to 1.3. That is by relaxation times and tunnelling, and without four-phonon scattering. It may be far off, and counts as no value. In our test in DFT, five real crystals with modes of up to 110i cm⁻¹ came out at 0.3 to 1.9 times their measured conductivities.", "In its harmonic spectrum, by frozen waves, a mode at Γ or on the zone's boundary is too soft, beside the calculation's noise, to be sure of its frequency or that it's real."]}, "run_times": {"this_property": ["Drawing of randomly displaced supercells: 2 s on 4 vCPUs (AMD EPYC).", "r²SCAN single point, 52 runs: from 10 s (100 atoms, 2 k-points) to 40 s (100 atoms, 2×2×2 k-mesh) on 16 vCPUs, summing to 13 min.", "r²SCAN single point, 22 runs: from 21 s (60 atoms, 3 k-points) to 30 s (80 atoms, 2 k-points) on 4 vCPUs (AMD EPYC), summing to 9.9 min.", "r²SCAN DFPT permittivity and Born charges with their ground state (20 atoms, 48 k-points, further k-points of its own for the field's response): 29 s on 16 vCPUs (AMD EPYC).", "phono3py, harmonic phonons, after a fit of force constants to given forces (20 atoms, 243 q-points): 60 s on 16 vCPUs (AMD EPYC).", "phono3py, phonon Boltzmann transport by relaxation times with three-phonon scattering, after a fit of force constants to given forces (20 atoms, 243 q-points): 1.8 min on 16 vCPUs (AMD EPYC).", "Together these used 5.0 vCPU-hours."]}}